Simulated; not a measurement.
{"formula": "BiCd2SbO6", "space_group": "R3", "property": "effective masses", "method": {"name": "r²SCAN without spin–orbit coupling or phonons, as the bare bands' conductivity masses, averaged over each edge's carriers at 300 K", "program": "The DFT code and BoltzTraP2 26.3.1", "known_error": "Without spin–orbit coupling, masses in compounds of Tl, Pb, Bi, Po or At can be far off, and in our tests on two lead chalcogenides were about four times the measured ones or more."}, "notes": ["A carrier's mass is the harmonic mean over directions.", "The distance to the next band is the least at one k-point, among the states within 0.1 eV of the edge.", "Spin–orbit coupling on its heavy atoms can change the masses markedly.", "Coordinates of k are in the reciprocal axes of the conventional cell.", "The remaining notes are on the crystal's structure and ground state.", "With spin–orbit coupling a gap in r²SCAN is usually too narrow, so it needn't be nearer the real one than the gap without."], "values": {"electron_mass_mₑ": 0.61, "electron_masses_by_direction_mₑ": {"in the ab plane": 0.45, "along c": 2.0}, "electron_density_of_states_mass_mₑ": 0.72, "effective_density_of_conduction_states_at_300_K_per_cm3": 1.5e+19, "conduction_bottom_at": "zone-boundary point k = (0, 0, 1.5)", "distance_to_the_next_conduction_band_eV": 2.15, "hole_mass_mₑ": 2.1, "hole_masses_by_direction_mₑ": {"in the ab plane": 2.5, "along c": 1.6}, "hole_density_of_states_mass_mₑ": 4.9, "effective_density_of_valence_states_at_300_K_per_cm3": 2.8e+20, "valence_top_at": "zone-boundary point k = (0, 0.5, 1)", "distance_to_the_next_valence_band_eV": 0.84}, "structure": {"cell": {"a": 5.663, "c": 14.912}, "sites": [["Bi", "3a", 0, 0, 0], ["Cd", "3a", 0, 0, 0.2191], ["Cd", "3a", 0, 0, 0.7314], ["Sb", "3a", 0, 0, 0.5125], ["O", "9b", 0.0121, 0.7299, 0.5994], ["O", "9b", 0.0492, 0.3489, 0.1119]], "relaxed_in": "r²SCAN", "starting_structure": "a calculated one from the Alexandria database"}, "ground_state": {"method": "r²SCAN", "program": "dft", "energy_above_hull_meV_per_atom": 25, "magnetic_order": "none"}, "notes_on_the_results": {"notes": ["The remaining notes are on the crystal's structure and ground state.", "Without spin–orbit coupling, a wide gap in r²SCAN of an oxide of Bi is typically within about 10% of the measured edge of absorption."]}, "run_times": {"this_property": ["r²SCAN single point with band energies (10 atoms, 4×4×4 k-mesh, bands at 74 k-points): 18 s on 4 vCPUs (Intel Xeon).", "r²SCAN single point with band energies, 4 runs (10 atoms, 4×4×4 k-mesh): from 9 s (bands at 320 k-points) to 31 s (bands at 294 k-points) on 16 vCPUs, summing to 68 s.", "BoltzTraP2, band interpolation and Boltzmann transport (10 atoms, 2 bands, 594 irreducible k-points): 6 s on 4 vCPUs (Intel Xeon).", "Together these used 20 vCPU-minutes."]}}